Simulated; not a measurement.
{"material": "amorphous SiO₂/largely crystalline HfO₂ with an oxide layer of Mo, at 10.9×10¹⁴ cations/cm²", "family": "thinner and thicker dipole layers between amorphous silica and largely crystalline hafnia", "design": {"dopant": "Mo", "codopant": null, "share": 50, "cations": 12}, "added_cations_1e14_per_cm2": {"Mo": 10.88}, "method": "Learned potentials made this structure. NEP89 quenched the two films, and PET-MAD relaxed them, and then, with every mass set to 25 u, melted the middle of the stack at 5000 K, held it at 3200 K for 4.5 ps, cooled it to 1400 K in 9 ps and then to 100 K, and relaxed it. r²SCAN at 500 eV (PAW, Γ point, dipole correction) then relaxed it for up to 12 steps, towards 0.12 eV/Å. Atoms tagged 0 stayed where the potentials put them, and those tagged 2 moved as one body. The undoped stacks' and crystalline oxides' values were calculated beforehand in the DFT code, with the same PAW files. A threshold shift is the vacuum step of a blank, which is the same stack with a layer of HfO₂, less this stack's. The blank's layer has as many cations as this one. What HSE06 adds to the blank is taken from a blank with eight. No cell was tested for whether bonds still join the silica to the hafnia.", "check_against_measurements": "At this dose the method failed its check. With La, Al and Y, mean shifts from the blank were 0.37 V off, where predicting no shift gives 0.29, though the three came out in the measured order. From the stack with no layer, which wasn't the check's zero, they were 0.20 V off. The measured values were interpolated or scaled from other doses, and the other elements and quantities are unchecked at this one. No measured shift was compared for Mo.", "limits": "There is no silicon channel, gate metal or fixed charge, and the layer was put at the interface by hand. The potentials have no explicit long-range electrostatics. PET-MAD's energies favour large dipoles more than r²SCAN's do, so it probably exaggerates differences between layers. The slab's free faces can set its gap. The melt's height is fixed by an assumed volume for each oxide, which the added thickness mostly repeats.", "note": "This is one small glass. Its step scatters from glass to glass by 0.6 to 1.2 V, depending on the layer, so only the mean of many is a prediction. A state's shares are as the DFT code divides it among the atoms, and another division would give other shares.", "zero_of_the_shifts": "The blank only adds HfO₂ to HfO₂, which should shift nothing, yet its vacuum step lies 0.41 ± 0.05 V from that of the stack with no layer, for an unknown cause. So the zero of these shifts is unsure by about that much, and those from the blank were mostly more negative than the measured ones.", "threshold_shift_of_all_cells_V": {"mean": -0.455, "standard_error": 0.092, "cells": 126, "mean_from_the_stack_with_no_layer": -0.041}, "r2SCAN": {"vacuum_step_hafnia_less_silica_eV": -2.0, "slab_gap_eV": 2.312, "highest_filled_state_shares": {"Si": 0.04, "O": 0.94, "Hf": 0.0, "Mo": 0.02}, "lowest_empty_state_shares": {"Si": 0.0, "O": 0.37, "Hf": 0.04, "Mo": 0.59}, "threshold_shift_V": 0.337, "largest_force_left_eV_per_angstrom": 0.778, "dopants": {"Mo": {"effective_coordination_number": 4.13, "oxygen_bond_angstrom": 1.803, "share_of_its_oxygens_on_Si": 0.14, "share_of_its_oxygens_on_Hf": 0.49}}, "Si_O_Si_bridges": 45, "oxygens_on_one_Si": 7, "O_O_bonds": 0}, "structure_from_the_learned_potentials": {"cell_angstrom": [10.5, 10.5, 33.0], "elements": "Si O O Si O O O O O O O O O O Si O O O O Si O Si O Si O O O Si O O Si O Si Si O O O O O Si O O Si Si Si Si Si O O O O O O Si Si O O O Si Si Si Si O O O O O O Si Si O O O O O Hf O O Hf Hf O O O Hf Hf O Hf O Hf O O Hf O O O O O O O O O O Hf Hf O Hf O Hf Hf Hf O O Hf O O O O O O O O Hf O O O O O O Hf O O Hf O Hf Hf O Hf O Hf Hf Hf O O O Mo O O Mo Mo O Mo Mo O O O O O Mo O Mo O O Mo O O Mo O O O O O Mo O O O O O O O O O O O O Mo Mo O O O O O O", "tags": "011000001100101101111111010100100110011011101011111001101100001100000110122221121212221222111222221221211121111121112211121121211222111122212122111111111111111111111111111111111111111111111111", "positions_angstrom": [[5.218, 5.362, 8.047], [1.122, 6.463, 11.834], [7.993, 3.795, 9.34], [4.324, 3.213, 6.158], [1.137, 1.319, 5.974], [6.629, 0.207, 6.176], [0.399, 10.289, 8.128], [4.559, 6.758, 7.488], [1.706, 5.286, 9.451], [2.59, 0.935, 12.445], [2.836, 3.386, 5.516], [2.194, 7.564, 6.704], [0.885, 7.955, 9.794], [7.838, 1.337, 8.294], [1.531, 3.648, 9.258], [9.704, 5.86, 10.084], [4.456, 1.588, 6.287], [9.312, 9.514, 10.003], [6.118, 6.824, 11.762], [9.676, 0.247, 11.019], [5.318, 5.468, 9.628], [4.54, 9.7, 9.47], [3.811, 10.418, 10.691], [6.054, 3.016, 12.124], [0.028, 6.51, 5.555], [9.576, 10.328, 12.586], [10.154, 7.907, 7.709], [0.74, 6.4, 10.254], [5.563, 3.87, 5.282], [4.366, 4.037, 7.58], [1.696, 1.739, 11.417], [4.326, 9.26, 6.335], [7.028, 4.199, 5.984], [9.36, 4.611, 9.095], [8.492, 8.881, 14.69], [3.38, 8.829, 8.7], [7.637, 2.713, 6.192], [5.775, 8.784, 10.045], [5.183, 1.911, 12.943], [1.472, 2.885, 6.252], [3.624, 6.478, 11.432], [7.574, 8.863, 12.143], [6.125, 8.441, 11.602], [0.607, 7.782, 6.386], [2.493, 7.151, 12.372], [0.201, 0.11, 6.507], [8.249, 9.744, 13.325], [5.13, 4.341, 11.946], [0.687, 0.708, 10.698], [7.883, 6.043, 14.431], [5.063, 9.282, 12.5], [1.792, 2.91, 7.844], [9.182, 0.542, 6.195], [5.047, 5.758, 11.193], [7.712, 2.217, 9.694], [9.522, 5.233, 7.605], [6.382, 2.378, 10.644], [2.353, 2.782, 10.355], [10.381, 8.952, 8.941], [7.81, 1.194, 6.692], [5.103, 0.162, 6.728], [3.623, 8.076, 7.274], [10.435, 3.444, 9.431], [8.715, 1.496, 10.725], [5.194, 0.178, 8.336], [0.514, 9.245, 5.671], [6.644, 5.122, 7.279], [0.252, 3.848, 5.779], [9.777, 5.136, 6.018], [3.517, 10.043, 12.322], [2.058, 4.189, 14.773], [8.309, 4.967, 5.296], [5.688, 7.277, 22.551], [5.452, 8.531, 25.893], [5.454, 5.812, 25.709], [1.956, 7.067, 27.291], [1.955, 5.813, 25.709], [6.882, 8.271, 20.437], [9.128, 5.666, 23.543], [5.45, 1.811, 27.282], [8.626, 7.278, 22.582], [3.701, 0.518, 27.647], [0.049, 9.758, 23.933], [7.202, 9.649, 26.179], [0.203, 4.404, 26.197], [1.95, 3.286, 25.9], [7.4, 3.312, 21.993], [7.199, 2.959, 27.716], [8.949, 1.811, 27.285], [8.952, 3.29, 25.904], [0.636, 1.59, 23.322], [1.869, 6.32, 23.608], [1.694, 3.916, 21.631], [7.202, 8.213, 27.713], [1.946, 0.563, 25.696], [8.956, 5.818, 25.715], [8.949, 0.564, 25.696], [1.954, 8.533, 25.893], [9.16, 4.542, 21.793], [0.2, 2.958, 27.718], [5.451, 0.56, 25.695], [7.255, 4.902, 23.993], [3.702, 4.401, 26.189], [1.984, 0.066, 23.518], [0.147, 7.137, 24.142], [5.575, 6.582, 20.412], [3.704, 8.215, 27.712], [5.263, 5.229, 23.35], [8.886, 0.694, 23.56], [0.052, 5.016, 20.417], [6.978, 1.184, 22.101], [3.397, 4.497, 24.063], [5.453, 7.065, 27.292], [5.375, 9.903, 22.054], [3.738, 2.696, 20.168], [7.148, 10.286, 24.144], [7.199, 0.517, 27.652], [3.706, 5.77, 27.664], [3.345, 1.695, 23.604], [8.792, 7.273, 17.009], [0.473, 4.564, 24.051], [3.703, 9.65, 26.175], [0.755, 6.434, 21.821], [3.814, 6.967, 23.874], [7.203, 5.77, 27.669], [3.934, 9.81, 24.008], [8.953, 8.536, 25.901], [1.904, 7.282, 18.84], [10.291, 8.261, 22.406], [5.453, 3.286, 25.898], [0.21, 5.771, 27.672], [1.949, 1.811, 27.284], [8.598, 2.568, 23.415], [5.412, 1.009, 23.539], [5.581, 5.29, 17.385], [0.565, 1.322, 19.766], [0.204, 9.652, 26.177], [0.198, 0.517, 27.652], [8.955, 7.068, 27.297], [1.886, 3.126, 23.425], [7.202, 4.404, 26.194], [4.628, 7.714, 18.516], [3.7, 2.959, 27.713], [0.207, 8.214, 27.711], [4.194, 8.368, 22.631], [5.929, 4.43, 15.432], [9.542, 6.636, 19.723], [7.136, 8.305, 15.95], [5.439, 0.622, 14.291], [7.063, 9.006, 17.529], [8.152, 3.128, 18.323], [8.439, 7.628, 18.692], [5.611, 3.052, 23.087], [7.694, 2.83, 20.078], [3.84, 8.05, 20.953], [9.096, 9.16, 19.017], [0.863, 6.07, 16.266], [3.027, 8.232, 18.02], [5.942, 9.335, 15.177], [7.584, 4.41, 14.776], [0.518, 1.751, 15.108], [6.364, 5.081, 21.505], [1.566, 10.498, 20.056], [3.868, 5.431, 21.662], [6.386, 3.592, 17.93], [0.654, 3.127, 14.159], [7.284, 3.45, 13.116], [2.495, 8.752, 12.332], [8.874, 9.947, 21.826], [9.632, 4.076, 18.856], [1.798, 4.63, 19.254], [2.366, 5.887, 15.563], [0.819, 2.761, 12.376], [5.428, 1.496, 15.72], [4.509, 5.202, 19.217], [6.833, 6.306, 18.794], [6.982, 0.304, 19.618], [2.126, 8.471, 22.916], [3.594, 5.362, 16.742], [6.125, 6.863, 16.175], [8.572, 1.615, 17.737], [0.623, 9.144, 20.65], [2.579, 10.011, 18.554], [2.838, 7.863, 16.3], [7.136, 10.002, 21.054], [3.21, 4.295, 20.277], [2.547, 0.326, 21.513], [7.267, 0.477, 13.726], [9.678, 4.001, 14.195], [3.796, 10.431, 14.09], [8.34, 4.022, 16.37], [2.697, 6.673, 13.919]]}, "structure_after_r2SCAN": {"cell_angstrom": [10.5, 10.5, 33.0], "elements": "Si O O Si O O O O O O O O O O Si O O O O Si O Si O Si O O O Si O O Si O Si Si O O O O O Si O O Si Si Si Si Si O O O O O O Si Si O O O Si Si Si Si O O O O O O Si Si O O O O O Hf O O Hf Hf O O O Hf Hf O Hf O Hf O O Hf O O O O O O O O O O Hf Hf O Hf O Hf Hf Hf O O Hf O O O O O O O O Hf O O O O O O Hf O O Hf O Hf Hf O Hf O Hf Hf Hf O O O Mo O O Mo Mo O Mo Mo O O O O O Mo O Mo O O Mo O O Mo O O O O O Mo O O O O O O O O O O O O Mo Mo O O O O O O", "tags": "011000001100101101111111010100100110011011101011111001101100001100000110122221121212221222111222221221211121111121112211121121211222111122212122111111111111111111111111111111111111111111111111", "positions_angstrom": [[5.218, 5.362, 8.047], [1.104, 6.445, 11.835], [7.981, 3.784, 9.354], [4.324, 3.213, 6.158], [1.137, 1.319, 5.974], [6.629, 0.207, 6.176], [0.399, 10.289, 8.128], [4.559, 6.758, 7.488], [1.68, 5.272, 9.461], [2.558, 0.926, 12.428], [2.836, 3.386, 5.516], [2.194, 7.564, 6.704], [0.873, 7.952, 9.808], [7.838, 1.337, 8.294], [1.508, 3.636, 9.252], [9.682, 5.846, 10.091], [4.456, 1.588, 6.287], [9.267, 9.483, 9.973], [6.082, 6.807, 11.772], [9.657, 0.202, 10.994], [5.323, 5.456, 9.625], [4.537, 9.701, 9.464], [3.804, 10.421, 10.686], [6.053, 3.023, 12.112], [0.028, 6.51, 5.555], [9.586, 10.268, 12.561], [10.154, 7.907, 7.709], [0.714, 6.393, 10.251], [5.563, 3.87, 5.282], [4.366, 4.037, 7.58], [1.654, 1.66, 11.357], [4.326, 9.26, 6.335], [7.028, 4.199, 5.984], [9.343, 4.604, 9.088], [8.52, 8.835, 14.69], [3.38, 8.829, 8.7], [7.637, 2.713, 6.192], [5.77, 8.774, 10.036], [5.245, 1.934, 13.008], [1.472, 2.885, 6.252], [3.598, 6.462, 11.374], [7.577, 8.807, 12.144], [6.124, 8.423, 11.588], [0.607, 7.782, 6.386], [2.488, 7.124, 12.339], [0.201, 0.11, 6.507], [8.273, 9.681, 13.319], [5.085, 4.321, 11.934], [0.688, 0.589, 10.645], [7.821, 6.248, 14.614], [5.079, 9.301, 12.469], [1.792, 2.91, 7.844], [9.182, 0.542, 6.195], [5.026, 5.74, 11.177], [7.71, 2.203, 9.694], [9.522, 5.233, 7.605], [6.379, 2.351, 10.652], [2.315, 2.748, 10.349], [10.381, 8.952, 8.941], [7.81, 1.194, 6.692], [5.103, 0.162, 6.728], [3.623, 8.076, 7.274], [10.414, 3.428, 9.411], [8.72, 1.473, 10.72], [5.194, 0.178, 8.336], [0.514, 9.245, 5.671], [6.644, 5.122, 7.279], [0.252, 3.848, 5.779], [9.777, 5.136, 6.018], [3.512, 10.036, 12.316], [2.042, 4.006, 14.54], [8.309, 4.967, 5.296], [5.614, 7.023, 22.378], [5.411, 8.37, 25.75], [5.412, 5.651, 25.566], [1.914, 6.906, 27.148], [1.913, 5.652, 25.566], [6.627, 8.035, 20.195], [9.082, 5.468, 23.401], [5.409, 1.65, 27.139], [8.57, 7.074, 22.434], [3.659, 0.357, 27.504], [0.022, 9.567, 23.805], [7.16, 9.488, 26.036], [0.161, 4.243, 26.054], [1.908, 3.125, 25.757], [7.382, 3.083, 21.821], [7.158, 2.798, 27.574], [8.908, 1.65, 27.142], [8.911, 3.129, 25.761], [0.622, 1.387, 23.119], [1.846, 6.112, 23.415], [1.67, 3.831, 21.588], [7.16, 8.052, 27.57], [1.904, 0.402, 25.553], [8.915, 5.657, 25.572], [8.908, 0.403, 25.553], [1.913, 8.372, 25.75], [9.158, 4.373, 21.625], [0.158, 2.797, 27.575], [5.409, 0.4, 25.552], [7.214, 4.707, 23.864], [3.661, 4.24, 26.046], [1.956, -0.129, 23.387], [0.116, 6.936, 23.945], [5.44, 6.315, 20.32], [3.662, 8.054, 27.569], [5.236, 5.028, 23.212], [8.854, 0.496, 23.409], [0.037, 4.9, 20.273], [6.975, 0.921, 21.869], [3.372, 4.312, 23.924], [5.412, 6.904, 27.149], [5.399, 9.623, 21.911], [3.61, 2.338, 20.208], [7.105, 10.14, 24.015], [7.158, 0.356, 27.509], [3.664, 5.609, 27.521], [3.305, 1.502, 23.475], [8.748, 7.237, 17.114], [0.421, 4.37, 23.923], [3.662, 9.489, 26.032], [0.743, 6.319, 21.609], [3.766, 6.785, 23.721], [7.162, 5.609, 27.526], [3.91, 9.615, 23.862], [8.912, 8.375, 25.758], [1.688, 6.95, 18.724], [10.216, 8.088, 22.247], [5.411, 3.124, 25.755], [0.169, 5.61, 27.529], [1.908, 1.65, 27.141], [8.58, 2.376, 23.235], [5.404, 0.763, 23.348], [5.481, 5.131, 17.253], [0.751, 1.18, 19.593], [0.163, 9.491, 26.034], [0.156, 0.356, 27.51], [8.914, 6.907, 27.154], [1.852, 2.926, 23.328], [7.16, 4.243, 26.051], [4.492, 7.124, 18.411], [3.659, 2.798, 27.57], [0.166, 8.053, 27.568], [4.151, 8.192, 22.458], [5.968, 4.378, 15.321], [9.392, 6.565, 19.703], [7.093, 8.118, 15.822], [5.475, 0.549, 14.27], [6.957, 8.855, 17.383], [8.19, 2.985, 18.184], [8.185, 7.475, 18.749], [5.611, 2.804, 22.922], [7.757, 2.604, 19.913], [3.771, 7.828, 20.782], [8.585, 9.109, 19.394], [0.785, 5.868, 16.026], [2.92, 7.845, 17.989], [5.954, 9.155, 14.998], [7.627, 4.512, 14.659], [-0.001, 1.909, 14.946], [6.351, 4.848, 21.379], [1.636, 10.288, 19.938], [3.839, 5.209, 21.502], [6.486, 3.471, 17.707], [0.456, 3.181, 13.95], [7.32, 3.549, 13.015], [2.511, 8.722, 12.343], [8.83, 9.74, 21.763], [9.596, 4.052, 18.672], [1.765, 4.281, 19.153], [2.319, 5.652, 15.402], [0.635, 2.634, 12.235], [5.479, 1.271, 15.774], [4.54, 4.721, 19.136], [6.813, 6.07, 18.692], [6.634, 0.211, 19.401], [2.121, 8.284, 22.768], [3.496, 5.092, 16.625], [5.946, 6.763, 16.163], [8.671, 1.508, 17.556], [0.564, 9.019, 20.487], [2.644, 9.65, 18.484], [2.751, 7.628, 16.267], [7.153, 9.801, 20.704], [3.177, 3.972, 20.176], [2.608, 0.045, 21.406], [7.3, 0.423, 13.722], [9.695, 4.367, 13.877], [3.803, 10.409, 14.049], [8.419, 3.886, 16.105], [2.742, 6.573, 13.866]]}, "run_times": ["melt and quench of 2 cells with the learned potential PET-MAD, 64 runs (192 atoms): 2,609 to 7,186 s each on 4 vCPUs (AMD EPYC, Intel Xeon).", "r²SCAN relaxation, 127 runs (192 atoms): 134 to 1,825 s each on 16 vCPUs (AMD EPYC, Intel Xeon).", "HSE06 single point, 4 runs (192 atoms): 673 to 874 s each on 16 vCPUs (AMD EPYC)."]}